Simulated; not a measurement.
{"formula": "Ho2HgO4", "space_group": "C2/m", "property": "infrared spectrum", "method": {"name": "r²SCAN, from the harmonic vibrations at Γ and the Born charges", "program": "our DFT code", "known_error": "In our tests of r²SCAN on 200 measured infrared and Raman lines of 41 crystals, half of the frequencies were within 1.6% and nine in ten within 7%, soft ones worst, but no intensity was compared with a measurement; none of those tests used our PAW files with 4f in the core."}, "notes": ["By symmetry, the optical modes are 14Ag + 7Bg, seen in Raman spectra alone; and 6Au + 12Bu, seen in infrared spectra alone.", "Only a few kinds of bond are examined in naming a mode's motion, so it may also stretch others.", "The lines are at their harmonic, transverse frequencies. Stability away from Γ wasn't calculated. Intensities are areas, averaged over directions and for a mole of the formula as it's written. A relative one has the largest as 100, and is null where symmetry forbids the line. Brackets give the direction of the field that is absorbed. Only the main shares of the kinetic energy are given.", "The values leave out spin–orbit coupling.", "The remaining notes are on the crystal's structure and ground state.", "Ho is calculated as trivalent, with its 4f electrons held in the core, so their moment and levels are left out. Its PAW file is pslibrary's, regenerated with an added f projector that was set by agreement with VASP.", "The gap in r²SCAN is usually too narrow, but the 4f levels that are left out, above all Pr's and Tb's, can really lie inside a wide gap, and make the real one narrower still.", "The ground state's values with spin–orbit coupling are our DFT code's without it, plus the changes that VASP finds in r²SCAN, since our DFT code can't add it with our PAW files that hold 4f electrons in the core."], "structure": {"cell": {"a": 13.477, "b": 3.58, "c": 10.008, "beta": 122.64}, "sites": [["Ho", "4i", 0.1188, 0, 0.4617], ["Ho", "4i", 0.3401, 0, 0.1993], ["Hg", "4i", 0.3869, 0, 0.8387], ["O", "4i", 0.0825, 0, 0.6526], ["O", "4i", 0.2669, 0, 0.3872], ["O", "4i", 0.298, 0, 0.946], ["O", "4i", 0.4653, 0, 0.7181]], "relaxed_in": "r²SCAN", "starting_structure": "a measured one from the Crystallography Open Database"}, "values": {"infrared_active_lines": 18, "strongest_line_cm-1": 294, "its_intensity_km_per_mol": 1017, "total_intensity_km_per_mol": 4663, "highest_polar_longitudinal_frequency_cm-1": 723, "lines": [{"frequency_cm-1": 56, "symmetry": "Bg", "relative_intensity": null, "raman_active": true, "kinetic_energy": "Hg 91%"}, {"frequency_cm-1": 72, "symmetry": "Au (∥ b)", "relative_intensity": 0, "raman_active": false, "kinetic_energy": "Hg 63%, Ho 33%"}, {"frequency_cm-1": 73, "symmetry": "Bu (⊥ b)", "relative_intensity": 0, "raman_active": false, "kinetic_energy": "Ho 48%, Hg 47%"}, {"frequency_cm-1": 78, "symmetry": "Ag", "relative_intensity": null, "raman_active": true, "kinetic_energy": "Hg 50%, Ho 46%"}, {"frequency_cm-1": 96, "symmetry": "Ag", "relative_intensity": null, "raman_active": true, "kinetic_energy": "Hg 76%, Ho 19%"}, {"frequency_cm-1": 97, "symmetry": "Bg", "relative_intensity": null, "raman_active": true, "kinetic_energy": "Ho 87%"}, {"frequency_cm-1": 108, "symmetry": "Ag", "relative_intensity": null, "raman_active": true, "kinetic_energy": "Ho 68%, Hg 29%"}, {"frequency_cm-1": 109, "symmetry": "Bg", "relative_intensity": null, "raman_active": true, "kinetic_energy": "Ho 96%"}, {"frequency_cm-1": 112, "symmetry": "Au (∥ b)", "relative_intensity": 0, "raman_active": false, "kinetic_energy": "Ho 92%"}, {"frequency_cm-1": 112, "symmetry": "Bu (⊥ b)", "relative_intensity": 0, "raman_active": false, "kinetic_energy": "Ho 66%, Hg 28%"}, {"frequency_cm-1": 142, "symmetry": "Bu (⊥ b)", "relative_intensity": 20, "raman_active": false, "kinetic_energy": "Ho 65%, O 24%"}, {"frequency_cm-1": 150, "symmetry": "Ag", "relative_intensity": null, "raman_active": true, "kinetic_energy": "Ho 75%, Hg 15%"}, {"frequency_cm-1": 164, "symmetry": "Ag", "relative_intensity": null, "raman_active": true, "kinetic_energy": "Ho 89%"}, {"frequency_cm-1": 178, "symmetry": "Bu (⊥ b)", "relative_intensity": 2, "raman_active": false, "kinetic_energy": "Ho 61%, Hg 33%"}, {"frequency_cm-1": 181, "symmetry": "Ag", "relative_intensity": null, "raman_active": true, "kinetic_energy": "Ho 81%"}, {"frequency_cm-1": 212, "symmetry": "Au (∥ b)", "relative_intensity": 9, "raman_active": false, "kinetic_energy": "O 93%"}, {"frequency_cm-1": 245, "symmetry": "Bu (⊥ b)", "relative_intensity": 53, "raman_active": false, "kinetic_energy": "O 76%, Ho 23%"}, {"frequency_cm-1": 260, "symmetry": "Bg", "relative_intensity": null, "raman_active": true, "kinetic_energy": "O 99%"}, {"frequency_cm-1": 280, "symmetry": "Ag", "relative_intensity": null, "raman_active": true, "kinetic_energy": "O 95%"}, {"frequency_cm-1": 292, "symmetry": "Bu (⊥ b)", "relative_intensity": 57, "raman_active": false, "kinetic_energy": "O 88%"}, {"frequency_cm-1": 294, "symmetry": "Au (∥ b)", "relative_intensity": 100, "raman_active": false, "kinetic_energy": "O 89%"}, {"frequency_cm-1": 309, "symmetry": "Bg", "relative_intensity": null, "raman_active": true, "kinetic_energy": "O 95%"}, {"frequency_cm-1": 318, "symmetry": "Ag", "relative_intensity": null, "raman_active": true, "kinetic_energy": "O 86%"}, {"frequency_cm-1": 320, "symmetry": "Bu (⊥ b)", "relative_intensity": 70, "raman_active": false, "kinetic_energy": "O 89%"}, {"frequency_cm-1": 338, "symmetry": "Ag", "relative_intensity": null, "raman_active": true, "kinetic_energy": "O 99%"}, {"frequency_cm-1": 356, "symmetry": "Au (∥ b)", "relative_intensity": 6, "raman_active": false, "kinetic_energy": "O 100%"}, {"frequency_cm-1": 357, "symmetry": "Bg", "relative_intensity": null, "raman_active": true, "kinetic_energy": "O 98%"}, {"frequency_cm-1": 410, "symmetry": "Bu (⊥ b)", "relative_intensity": 7, "raman_active": false, "kinetic_energy": "O 99%"}, {"frequency_cm-1": 427, "symmetry": "Ag", "relative_intensity": null, "raman_active": true, "kinetic_energy": "O 98%"}, {"frequency_cm-1": 452, "symmetry": "Bg", "relative_intensity": null, "raman_active": true, "kinetic_energy": "O 98%"}, {"frequency_cm-1": 452, "symmetry": "Ag", "relative_intensity": null, "raman_active": true, "kinetic_energy": "O 99%"}, {"frequency_cm-1": 466, "symmetry": "Au (∥ b)", "relative_intensity": 21, "raman_active": false, "kinetic_energy": "O 98%"}, {"frequency_cm-1": 503, "symmetry": "Bu (⊥ b)", "relative_intensity": 5, "raman_active": false, "kinetic_energy": "O 98%"}, {"frequency_cm-1": 512, "symmetry": "Bu (⊥ b)", "relative_intensity": 50, "raman_active": false, "kinetic_energy": "O 97%"}, {"frequency_cm-1": 585, "symmetry": "Ag", "relative_intensity": null, "raman_active": true, "kinetic_energy": "O 98%"}, {"frequency_cm-1": 601, "symmetry": "Bu (⊥ b)", "relative_intensity": 16, "raman_active": false, "kinetic_energy": "O 98%", "motion": "stretches Hg–O"}, {"frequency_cm-1": 653, "symmetry": "Ag", "relative_intensity": null, "raman_active": true, "kinetic_energy": "O 98%", "motion": "stretches Hg–O"}, {"frequency_cm-1": 663, "symmetry": "Bu (⊥ b)", "relative_intensity": 41, "raman_active": false, "kinetic_energy": "O 93%", "motion": "stretches Hg–O"}, {"frequency_cm-1": 681, "symmetry": "Ag", "relative_intensity": null, "raman_active": true, "kinetic_energy": "O 93%", "motion": "stretches Hg–O"}]}, "ground_state": {"method": "r²SCAN", "program": "our DFT code", "energy_above_hull_meV_per_atom": 0, "magnetic_order_without_4f_moments": "none"}, "notes_on_the_results": {"notes": ["The Born charges, as means over directions and each element's atoms, are 3.82 for Ho, 1.68 for Hg and −2.33 for O. A line's dipole needn't follow from the mean Born charges, since their principal values run from 0.97 to 2.67 for Hg and from −2.84 to −1.58 for O."]}, "run_times": {"this_property": ["Our DFT code, r²SCAN DFPT Γ-point phonons, permittivity and Born charges with their ground state (14 atoms, 80 k-points, 480-point k-mesh for the field's response in a reduced basis): 14 min on 16 vCPUs (AMD EPYC)."]}}